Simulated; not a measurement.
{"formula": "LiSrRhF6", "space_group": "P312", "property": "elastic stiffness", "method": {"name": "r²SCAN, from the stresses under strains of about 1% with the atoms relaxed, at 0 K", "program": "dft", "known_error": "In our tests of r²SCAN on semiconductors and insulators without moments, the bulk modulus was typically 6% from the measured one (167 crystals), and the shear modulus 4%, mostly too high (57)."}, "notes": ["The constants are the independent ones, in Voigt's notation, with x along a and y in the plane of a and b.", "The first three moduli are a polycrystal's, as Hill's means of Reuss's and Voigt's bounds, and they give the sound speeds and the Debye temperature. The hydrostatic bulk modulus is a single crystal's, in the limit of zero pressure. The minimum conductivity is Cahill's estimate of what vibrations alone would carry in the same solid fully disordered, at high temperature, and isn't the crystal's.", "An elastically stable crystal can still have unstable vibrations.", "The remaining notes are on the crystal's structure and ground state.", "In our tests on compounds of Rh, Ir, Pd, Pt or Au with oxygen or a halogen, the gap in r²SCAN was typically 30 to 50% narrower than HSE06's, which may itself be too wide."], "structure": {"cell": {"a": 5.211, "c": 5.289}, "sites": [["Li", "1a", 0, 0, 0], ["Sr", "1d", "1/3", "2/3", 0.5], ["Rh", "1e", "2/3", "1/3", 0], ["F", "6l", 0.3407, 0.03, 0.7901]], "relaxed_in": "r²SCAN", "starting_structure": "a calculated one from the Alexandria database"}, "values": {"bulk_modulus_GPa": 62.4, "shear_modulus_GPa": 23.6, "young_modulus_GPa": 62.8, "poisson_ratio": 0.33, "elastically_stable": true, "elastic_constants_GPa": {"C11": 87.2, "C12": 45.5, "C13": 51.8, "C33": 89.1, "C44": 38.1, "C15": 13.3}, "density_g_per_cm3": 4.16, "hydrostatic_bulk_modulus_GPa": 62.3, "bulk_modulus_bounds_GPa": [62.3, 62.4], "shear_modulus_bounds_GPa": [20.1, 27.0], "universal_anisotropy_index": 1.7, "bulk_over_shear_modulus": 2.65, "young_moduli_along_x_y_z_GPa": [44.8, 44.8, 48.7], "linear_compressibilities_along_x_y_z_per_TPa": [5.78, 5.78, 4.51], "longitudinal_sound_speed_km_per_s": 4.75, "transverse_sound_speed_km_per_s": 2.38, "mean_sound_speed_km_per_s": 2.67, "debye_temperature_K": 331, "minimum_lattice_thermal_conductivity_W_per_m_K": 0.92}, "ground_state": {"method": "r²SCAN", "program": "dft", "energy_above_hull_meV_per_atom": 2, "magnetic_order": "none"}, "run_times": {"this_property": ["r²SCAN relaxation in a fixed cell for the elastic constants, 5 runs (9 atoms, 150 k-points): from 11 s (2 steps) to 55 s (4 steps) on 4 vCPUs (Intel Xeon), summing to 2.6 min."]}}